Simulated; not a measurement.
{"formula": "SrMo2O4(PO4)2", "space_group": "P2_1/c", "property": "relaxed structure and formation energy", "method": {"name": "r²SCAN", "program": "dft", "known_error": "On oxides and halides in our tests, it missed measured formation enthalpies by 0.07 eV per atom and volumes by 1% on average. Its competing phases and elements may have used any of our builds. Put on one zero, their energies agreed within 0.13 meV per atom in nine of ten, but about one magnetic run in fifty ended in another state."}, "notes": ["In our tests the cohesive energies of 22 transition metals missed by 0.4 eV per atom on average, and a compound carries its elements' errors in proportion.", "A label such as Mo1 counts that element's sites, in the structure's order.", "Our list of phases has no other structure of this formula, so none was compared.", "The gap in r²SCAN is typically 20 to 30% too narrow, by our tests."], "structure": {"cell": {"a": 6.345, "b": 12.307, "c": 11.829, "beta": 92.12}, "sites": [["Sr", "4e", 0.0057, 0.1255, 0.236], ["Mo", "4e", 0.2526, 0.1292, 0.5952], ["Mo", "4e", 0.2532, 0.6152, 0.5992], ["P", "4e", 0.243, 0.1231, 0.9583], ["P", "4e", 0.2423, 0.5653, 0.8887], ["O", "4e", 0.0584, 0.0827, 0.8799], ["O", "4e", 0.066, 0.6478, 0.9106], ["O", "4e", 0.1927, 0.0458, 0.4384], ["O", "4e", 0.2153, 0.6341, 0.4566], ["O", "4e", 0.2315, 0.2457, 0.9717], ["O", "4e", 0.2406, 0.0642, 0.0719], ["O", "4e", 0.233, 0.743, 0.6547], ["O", "4e", 0.2363, 0.0092, 0.6673], ["O", "4e", 0.2589, 0.5436, 0.7617], ["O", "4e", 0.2758, 0.225, 0.6998], ["O", "4e", 0.446, 0.0929, 0.8958], ["O", "4e", 0.4477, 0.6154, 0.9391]], "relaxed_in": "r²SCAN", "before_relaxation": {"source": "a calculated one from the Open Quantum Materials Database", "space_group": "P2_1/c", "cell": {"a": 6.321, "b": 12.067, "c": 11.618, "beta": 93.2}, "sites": [["Sr", "4e", 0.0097, 0.1303, 0.2404], ["Mo", "4e", 0.2619, 0.1293, 0.597], ["Mo", "4e", 0.262, 0.6161, 0.5997], ["P", "4e", 0.2377, 0.1239, 0.9554], ["P", "4e", 0.2377, 0.5689, 0.8903], ["O", "4e", 0.0496, 0.0817, 0.8753], ["O", "4e", 0.0598, 0.6559, 0.8998], ["O", "4e", 0.1752, 0.0427, 0.4411], ["O", "4e", 0.2206, 0.6339, 0.4519], ["O", "4e", 0.2272, 0.2498, 0.9636], ["O", "4e", 0.2396, 0.0675, 0.0735], ["O", "4e", 0.2461, 0.7493, 0.6545], ["O", "4e", 0.252, 0.0064, 0.6734], ["O", "4e", 0.2729, 0.5415, 0.7634], ["O", "4e", 0.3009, 0.2301, 0.7029], ["O", "4e", 0.4375, 0.0884, 0.8921], ["O", "4e", 0.4421, 0.6181, 0.9499]]}}, "values": {"formation_energy_eV_per_atom": -2.446, "energy_above_hull_meV_per_atom": 0, "cohesive_energy_eV_per_atom": 5.62, "band_gap_eV": 3.0, "gap_is_direct": false, "least_direct_gap_eV": 3.04, "density_g_per_cm3": 3.84, "volume_Å3_per_atom": 13.57, "magnetic_order": "none", "dimensions_of_bonding": 3, "is_polar": false, "nearest_neighbours_Å": {"P–O": 1.52, "Mo–O": 1.71, "Sr–O": 2.56}, "neighbours": {"Sr": "8 O at 2.56 to 2.93 Å [1 more O at 3.31 Å]", "Mo1 and Mo2": "6 O (2 at 1.71 and 4 at 1.93 to 2.23 Å, the nearest two 104° apart) [MoO₆ octahedron, uneven bonds, angles 74 to 104°]", "P1 and P2": "4 O at 1.52 to 1.55 Å", "O1, O3 and O9": "1 P at 1.53 to 1.55 Å, 1 Mo at 2.04 to 2.14 Å (P–O–Mo 125 to 145°) and 1 Sr at 2.64 to 2.93 Å", "O2, O5, O11 and O12": "1 P at 1.52 to 1.55 Å and 1 Mo at 1.93 to 2.12 Å (P–O–Mo 130 to 142°)", "O4, O7, O8 and O10": "1 Mo at 1.71 Å and 1 Sr at 2.56 to 2.63 Å", "O6": "1 P at 1.53 Å, 1 Mo at 2.23 Å (P–O–Mo 127°) and 1 Sr at 2.60 Å"}, "shortest_distances_of_other_pairs_Å": {"Sr–Mo": 3.75}, "lowest_mixture_of_other_formulas": [{"formula": "Mo2O3(PO4)2", "space_group": "Pnma", "share_of_atoms": 0.441, "formation_energy_eV_per_atom": -2.188, "structure_is_by_analogy": true}, {"formula": "Sr2P2O7", "space_group": "Pnma", "share_of_atoms": 0.324, "formation_energy_eV_per_atom": -3.023, "structure_is_from": "the Materials Project"}, {"formula": "MoO3", "space_group": "P2_1/c", "share_of_atoms": 0.235, "formation_energy_eV_per_atom": -2.069, "structure_is_from": "the Materials Project"}], "energy_above_that_mixture_meV_per_atom": -16}, "notes_on_the_results": {"notes": ["DFT reaches this structure both by itself and after a learned potential has taken the relaxation's first steps. No distortion of lower symmetry was looked for, except any that an order of spins or orbitals brings, so the crystal may be unstable against one.", "The hull is built from a list of measured and predicted phases of these elements, in the same method. Most of those were relaxed by a learned potential and then loosely by DFT, which in a few left the potential's cell as it was. Where a further search of such a phase's structure and magnetic order ended lower and lowers the hull, that result counts.", "Through its 8 O, Sr shares a face with 1 Mo, an edge with 1 P, and corners with 5 Mo and 2 P. Through its 6 O, Mo1 shares corners with 3 Sr and 4 P. Through its 6 O, Mo2 shares a face with 1 Sr, and corners with 2 Sr and 4 P. Through its 4 O, P1 shares corners with 2 Sr and 4 Mo. Through its 4 O, P2 shares an edge with 1 Sr, and corners with 4 Mo.", "The formation energy is relative to fcc Sr (ferromagnetic in r²SCAN, unlike the real metal; the moments lower that metal by about 8 meV per Sr atom), bcc Mo, black P (measured enthalpies usually start from red P or else from white P, which lies higher) and O₂ molecules.", "The MoO₃ in the mixture lies 28 meV per atom below a measured form, which is in space group Pnma (COD 9014987).", "The relaxed crystal is itself among the listed phases, one from OQMD.", "No moments survive from a start with parallel spins.", "The band gap is indirect, from Γ to a point near k = (0.33, 0, 0). The least direct gap lies at a point near k = (0.15, 0, 0.03). Here k is in the reciprocal axes of the conventional cell."]}, "run_times": {"relaxation_and_ground_state": ["The learned potential PET-MAD, first guess at the structure, which DFT may not use (68 atoms): 22 s on 4 vCPUs (AMD EPYC).", "r²SCAN single point, 3 runs (68 atoms): from 23 s (54 k-points) to 28 s (12 k-points, spin-polarised) on 16 vCPUs, summing to 77 s.", "r²SCAN relaxation, 2 runs (68 atoms, 6 steps): 14 s (8 k-points) and 20 s (12 k-points) on 16 vCPUs (AMD EPYC).", "r²SCAN single point with band energies, 2 runs (68 atoms, 12 k-points): 29 s (bands at 25 k-points) and 46 s (bands at 49 k-points) on 16 vCPUs (Intel Xeon).", "Together these used 51 vCPU-minutes."]}}